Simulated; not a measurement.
{"formula": "Rb3LiOsO4", "space_group": "C2/c", "property": "refractive index and optical absorption", "method": {"name": "r²SCAN by independent particles, moved to HSE06's gap, without excitons, local fields, phonons or spin–orbit coupling", "program": "dft", "known_error": "We have no test on magnets, and in our tests on 54 other crystals with direct gaps over 1.2 eV, it missed the refractive index measured below the gap by 3% on average."}, "notes": ["Spin–orbit coupling, which is left out, may change the gap and this spectrum.", "The onsets share the error of HSE06's gap. In our one test on a magnet of a 4d or 5d metal HSE06's gap was about 2 eV wider than the measured one, and in 44 magnetic insulators of 3d metals it missed by 0.7 eV on average.", "The remaining notes are on the crystal's structure and ground state.", "With spin–orbit coupling a gap in r²SCAN is usually too narrow, so it needn't be nearer the real one than the gap without.", "The magnetic orders were compared without spin–orbit coupling, which is strong on Os, and can change which is lowest.", "r²SCAN can choose the wrong magnetic order, or give one to a crystal that really has none."], "caution": "Some of these results are doubtful; see the notes after them.", "structure": {"cell": {"a": 10.862, "b": 10.182, "c": 6.145, "beta": 105.6}, "sites": [["Rb", "4e", 0, 0.0941, 0.25], ["Rb", "8f", 0.1567, 0.4116, 0.4715], ["Li", "4e", 0, 0.7657, 0.25], ["Os", "4c", 0.25, 0.25, 0], ["O", "8f", 0.0929, 0.3207, 0.0231], ["O", "8f", 0.1575, 0.1466, 0.7528]], "relaxed_in": "r²SCAN", "starting_structure": "a guess, made by putting other elements into another crystal's structure, and relaxing or resizing it with learned potentials"}, "values": {"refractive_index_at_long_wavelengths": 1.88, "electronic_permittivity": 3.55, "refractive_index_at_589_nm": 1.96, "refractive_index_at_589_nm_by_polarisation": {"along b": 1.92, "at 9° from c": 1.94, "nearly perpendicular to the bc plane": 2.02}, "birefringence_at_long_wavelengths": 0.1, "birefringence_at_589_nm": 0.099, "abbe_number": null, "onset_of_direct_absorption_at_1_per_μm_eV": 2.21, "onset_above_band_gap_eV": 0.09, "onset_of_direct_absorption_at_10_per_μm_eV": 4.5, "direct_absorption_at_589_nm_per_μm": 0, "efficiency_of_an_ideal_solar_cell_0.5_μm_thick_by_direct_absorption_percent": 5.1}, "ground_state": {"method": "r²SCAN", "program": "dft", "energy_above_hull_meV_per_atom": 0, "magnetic_order": "antiferromagnetic"}, "notes_on_the_results": {"notes": ["Every transition is moved up by 1.25 eV, which makes the least direct gap 2.13 eV, as in HSE06. That is also its band gap, to within 0.02 eV.", "The transition across r²SCAN's least direct gap is forbidden or nearly so: its Kane energy 2|p|²/m is under 0.01 eV. The first transition at that point whose mean Kane energy is 1 eV or more lies 3.02 eV higher.", "Some polarisation reaches 1 per μm at 2.20 eV, and each has done so by 2.81 eV. But they don't all reach it at once until 2.97 eV.", "Up to 9 eV, the mean ε₂, smoothed by 0.1 eV, has peaks of 0.43 at 3.0 eV, 2.8 at 4.7 eV, 7.6 at 5.2 eV and 4.5 at 6.2 eV.", "The mean index rises by 0.0428 from 656 to 486 nm, for an Abbe number of 22.6, which doesn't count, since the crystal absorbs at or near those wavelengths.", "Sunlight (AM1.5G) offers 12.1 mA/cm² above the band gap of 2.12 eV, of which a film 500 nm thick on a mirror, with no reflection at its front, absorbs 3.1. With only the radiative loss of a perfect absorber with that gap, a film's efficiency would be 5.1%. That is as uncertain as the absorption near the edge.", "The shift exceeds the gap that it corrects, so the strength of the absorption near the edge is uncertain. Where that absorption is strong, the index is uncertain too, even at long wavelengths. In a magnet one shift for all transitions is crude, and those within an ion's own shell, which colour many such crystals, are missing. If p, d or f levels of Os form a band edge, spin–orbit coupling mixes them, which can brighten a weak or forbidden transition, though not one that parity forbids, and can shrink the spread between polarisations.", "The remaining notes are on the crystal's structure and ground state.", "The ground state's band edges weren't searched for again with spin–orbit coupling, so its gap with that may be too wide.", "Without a U, the gap in r²SCAN of a compound with moments on an open d shell can be several times too narrow."]}, "run_times": {"this_property": ["HSE06 single point with band energies (36 atoms, 12 k-points, bands at 7 k-points, spin-polarised): 58 s on 32 vCPUs (AMD EPYC).", "r²SCAN single point with independent-particle optics (36 atoms, 60 k-points, 30-point k-mesh for the optics, 289 bands, k·p interpolation between the k-points, spin-polarised): 2.4 min on 16 vCPUs (Intel Xeon).", "r²SCAN single point with independent-particle optics (36 atoms, 60 k-points, 1 k-point for the optics, 69 empty bands, spin-polarised): 1.8 min on 16 vCPUs (Intel Xeon).", "Together these used 98 vCPU-minutes."]}}